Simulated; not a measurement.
{"formula": "Ba2SnVO6", "space_group": "I4/mmm", "property": "magnetic ordering temperature, exchange couplings and magnons", "method": {"name": "r²SCAN+U (U = 1 eV on V) fit to collinear orders' energies, with a classical Monte Carlo", "program": "The DFT code and UppASD 6.0.2", "known_error": "On oxides and fluorides with a U it was mostly too low, and came within a quarter of the measured ordering temperature for 7 of 9 in our first test but only 1 of 11 in a second, where it gave 0.1 to 2 times the measured one, and it was far too high for a ferromagnetic iodide."}, "notes": ["The couplings are from the energies of collinear orders, with the relaxed crystal held. 14 runs were made, in cells of up to 40 atoms. The k-meshes have 16 to 36 points.", "The Curie–Weiss temperature is much rougher than an ordering temperature, and can have the wrong sign where couplings compete.", "A coupling's neighbours are the number of such pairs that an atom of its first site has, on average.", "With the same couplings, quantum spins S would have mean-field and Curie–Weiss temperatures (S + 1)/S times as large as these classical ones.", "With a U the couplings and magnons may still be too strong. Classical spins order too low, which can hide that in the temperature.", "The values leave out spin–orbit coupling.", "The remaining notes are on the crystal's structure and ground state.", "r²SCAN+U can choose the wrong magnetic order, or give one to a crystal that really has none.", "A U can give moments to a compound with one d electron that really has none, as it does the metal SrVO₃, and VO₂, whose ions really pair."], "caution": "Some of these results are doubtful; see the notes after them.", "structure": {"cell": {"a": 5.768, "c": 7.969}, "sites": [["Ba", "4d", 0, 0.5, 0.25], ["Sn", "2a", 0, 0, 0], ["V", "2b", 0, 0, 0.5], ["O", "4e", 0, 0, 0.2656], ["O", "8h", 0.2523, 0.2523, 0]], "relaxed_in": "r²SCAN+U (U = 1 eV on V)", "starting_structure": "a calculated one from the Alexandria database"}, "values": {"neel_temperature_K": 4.4, "mean_field_temperature_K": 11, "curie_weiss_temperature_K": -11, "model_keeps_the_order": true, "magnon_bandwidth_meV": 5.7, "fastest_magnon_speed_km_per_s": 3.5, "mean_spins_with_what_they_induce_μB": {"V": 1.0}, "chief_couplings": [{"pair": "V–V", "distance_Å": 5.7, "neighbours": 8, "spins": "half opposed", "J_meV": 0.0}, {"pair": "V–V", "distance_Å": 5.77, "neighbours": 4, "spins": "opposed", "J_meV": -0.72}, {"pair": "V–V", "distance_Å": 8.16, "neighbours": 4, "spins": "parallel", "J_meV": -0.02}]}, "ground_state": {"method": "r²SCAN+U", "program": "dft", "energy_above_hull_meV_per_atom": 86, "magnetic_order": "antiferromagnetic"}, "notes_on_the_results": {"notes": ["They are fitted to E = −Σ J e·e over pairs of unit vectors, so a positive J favours parallel spins. There are 4 couplings, out to 8.2 Å, which take in those of longer bonds. Of the couplings, 1 is too small to tell from none, and taken as none. The fit misses the energies by 0.01 meV per spin, where those energies span 2.9 meV per spin.", "All of one atom's couplings add up to: V +2.82 meV. In such a sum each counts as positive where it favours this order. In the model, parallel spins lie 2.9 meV per spin above this order, with the structure held.", "In the model this order is stable against every small turn, so no spiral, canting or other order lies lower.", "In one direction its order has next to no stiffness, since its layers or chains are hardly coupled or since couplings cancel, and a lone layer or chain of such spins never quite orders. So the Monte Carlo's figure is only an estimate: the temperature at which the order spreads across the finite sample that was simulated, or across one of its layers. Whether and where the real crystal orders would depend on its anisotropy and on quantum fluctuations, which are left out.", "The magnons are from linear spin-wave theory without anisotropy. The long waves' speed in the slowest direction couldn't be settled."]}, "run_times": {"this_property": ["r²SCAN+U single point, 14 runs (spin-polarised): from 14 s (20 atoms, 36 k-points) to 48 s (40 atoms, 16 k-points) on 4 vCPUs (AMD EPYC), summing to 6.7 min.", "UppASD, classical Heisenberg Monte Carlo temperature scan with the model's ground state and spin waves (2 spins and 16 couplings per cell, supercells of some thousands of spins): 54 s on 16 vCPUs (AMD EPYC).", "Together these used 41 vCPU-minutes."]}}